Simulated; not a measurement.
{"formula": "ZnGa3", "space_group": "Pm-3m", "property": "Bader charges", "method": {"name": "r²SCAN, with Bader's analysis of the density", "program": "our DFT code", "known_error": "In our tests on over 100 crystals, our DFT code's and VASP's mean charges of an element differed by 0.01 e in the median, and by about 0.3 e at most, in perchlorates, where our DFT code's match a calculation with all the electrons."}, "notes": ["A Bader charge is not an oxidation state: in a salt it's usually smaller, and in an alloy it also counts how the atoms share the space.", "Our own script averages the atoms' charges, and gives any maximum of the density on a bond between two like atoms of a non-metal or metalloid to those atoms.", "Electrons between the atoms, as in an electride, count as an atom's unless the density has a maximum there."], "caution": "The crystal's structure or ground state is in some doubt; see the notes after the results.", "values": {"mean_charges_e": {"Zn": 0.12, "Ga": -0.04}, "mean_basin_volumes_Å3": {"Zn": 15.3, "Ga": 17.4}}, "structure": {"cell": {"a": 4.072}, "sites": [["Zn", "1a", 0, 0, 0], ["Ga", "3c", 0, 0.5, 0.5]], "relaxed_in": "r²SCAN", "starting_structure": "a calculated one from the Alexandria database"}, "ground_state": {"method": "r²SCAN", "program": "our DFT code", "energy_above_hull_meV_per_atom": 129, "magnetic_order": "none"}, "notes_on_the_results": {"notes": ["The remaining notes are on the crystal's structure and ground state.", "Only estimates put some other structures of this formula higher, so one may still be lower. They rest on stored DFT results in ABINIT's r²SCAN, shifted by a fit to the scale of our DFT code's r²SCAN. Only the shift depends on structures that a learned potential relaxed."]}, "run_times": {"this_property": ["Our DFT code, r²SCAN single point with Bader charges (4 atoms, 3,456 k-points): 15 s on 4 vCPUs (Intel Xeon)."]}}